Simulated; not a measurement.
{"material": "amorphous Si₃₇Al₃₅La₂₈ oxide", "nominal_atomic_percent": {"Al": 13.04, "La": 10.43, "O": 62.76, "Si": 13.78}, "how_its_cells_were_made": "The learned potential PET-MAD-S 1.6 cooled 6 melts of about 102 atoms (starting temperature 3900 to 4400 K) at 85 to 96 K/ps, with its pressure corrected to DFT's, to 45% of their starting temperature, and then to 300 K in a few ps. VASP, in r²SCAN+rVV10 without spin, then relaxed each glass's atoms and volume at 0 K. Springs kept the hot anions from pairing. So fast a quench leaves more disorder than a real glass has, and the composition may really crystallise or unmix.", "cell": "Number 5 of 6. One cell's values scatter about the glass's.", "atoms_in_the_cell": {"Al": 14, "La": 10, "O": 64, "Si": 14}, "structure": {"method": "A learned potential's quench, last relaxed in r²SCAN+rVV10 by our DFT code.", "cubic_cell_side_angstrom": 11.156, "positions_angstrom": {"Al": [[5.61, 7.13, 2.43], [0.34, 4.72, 4.59], [9.61, 1.01, 10.25], [2.76, 1.54, 0.76], [1.82, 6.65, 6.63], [2.96, 4.54, 0.1], [3.77, 5.37, 8.79], [7.85, 3.23, 7.71], [1.6, 1.9, 5.1], [4.68, 7.69, 10.55], [8.59, 6.42, 3.34], [4.56, 2.09, 6.24], [8.14, 4.29, 10.03], [7.15, 0.65, 4.39]], "La": [[10.18, 0.23, 4.13], [3.12, 10.65, 3.59], [7.56, 9.64, 1.17], [10.66, 3.52, 0.93], [6.49, 1.38, 10.01], [1.36, 7.7, 9.84], [3.75, 3.88, 3.49], [9.48, 5.84, 7.09], [4.09, 9.74, 7.92], [7.42, 8.45, 5.35]], "O": [[0.48, 5.89, 5.86], [1.61, 1.98, 8.71], [5.07, 5.39, 7.7], [4.4, 3.9, 0.89], [10.41, 6.9, 9.1], [3.83, 1.57, 2.18], [7.96, 1.49, 7.74], [9.4, 5.34, 11.01], [1.24, 0.74, 3.84], [8.11, 2.14, 4.4], [5.58, 0.47, 3.57], [5.95, 0.37, 0.98], [1.94, 3.08, 0.71], [5.7, 6.19, 5.28], [9.97, 3.98, 5.07], [8.55, 4.66, 3.01], [2.62, 9.8, 5.63], [3.64, 1.36, 10.38], [4.84, 3.73, 5.67], [10.43, 0.82, 8.73], [7.26, 7.53, 2.87], [9.24, 3.99, 8.4], [3.87, 6.09, 10.42], [0.7, 9.78, 10.53], [3.0, 5.77, 2.56], [1.39, 8.25, 7.27], [7.26, 4.34, 6.47], [3.32, 1.53, 5.19], [5.68, 5.37, 2.49], [9.79, 7.65, 2.85], [3.25, 3.83, 9.53], [5.85, 7.96, 9.27], [4.67, 7.99, 3.69], [7.01, 4.37, 0.3], [8.25, 7.9, 10.38], [1.67, 3.57, 4.59], [2.0, 0.02, 1.24], [7.68, 5.87, 9.1], [8.04, 10.66, 3.26], [5.4, 8.03, 0.94], [6.02, 1.17, 5.97], [1.25, 7.72, 2.11], [5.07, 8.51, 6.21], [8.93, 2.61, 10.65], [7.92, 7.91, 7.57], [6.12, 2.78, 2.3], [8.28, 11.08, 10.65], [10.11, 2.51, 2.91], [0.43, 1.58, 6.36], [4.17, 1.86, 7.92], [1.5, 5.63, 0.46], [10.88, 9.87, 1.86], [2.31, 6.03, 8.17], [6.19, 10.79, 8.13], [1.43, 10.74, 7.68], [0.38, 5.28, 2.87], [6.77, 3.36, 9.09], [3.48, 8.78, 9.85], [11.03, 9.8, 5.58], [3.11, 6.68, 5.48], [8.67, 6.68, 5.06], [10.52, 7.65, 0.37], [10.86, 0.93, 0.37], [7.86, 10.8, 5.83]], "Si": [[3.14, 2.25, 9.11], [9.06, 3.36, 3.86], [1.2, 9.65, 6.44], [1.53, 6.09, 2.05], [5.92, 4.2, 1.38], [4.51, 7.37, 5.19], [7.35, 7.43, 9.01], [0.59, 1.01, 7.88], [10.86, 8.21, 1.85], [5.45, 1.3, 2.18], [9.55, 6.85, 10.45], [7.05, 0.41, 7.02], [5.76, 4.92, 6.34], [0.56, 10.73, 0.62]]}}, "density": {"method": "The volume that VASP's r²SCAN+rVV10 gave after the learned potential's quench.", "known_error": "It was 4% from the measured density (root mean square) in 45 oxide glasses and dense films.", "g_per_cm3": 3.81}, "thermal_conductivity": {"method": "Calculated by the harmonic theory of Allen and Feldman, in r²SCAN+rVV10 without spin, by our plane-wave PAW DFT code. That relaxed the cell's atoms again at its volume, to 0.003 eV/Å, and found its force constants by perturbation theory, at 500 eV and Γ. They were interpolated to 4×4×4 wavevectors, with the long-ranged forces of the Born charges. A mode's diffusivity sums its couplings to the others by the heat flux, and we gave that sum's delta function a Gaussian's standard deviation of 1.3 meV, which is four spacings of the lower half of the modes. The modes have Bose–Einstein statistics, and the structure is frozen at every temperature. Anharmonicity, the long free paths of sound waves, any electrons' heat and a film's interfaces are left out.", "known_error": "It usually reads low, and it failed its check on films. For about 55 bulk oxide glasses at room temperature, it gave a median 0.8 of the measured value, and 0.65 to 1.1 for eight in ten. About a quarter of those were measured as diffusivities, which we multiplied by our own heat capacities. For 19 oxide and nitride films the median was 0.8 too, but that range was 0.5 to 1.6, and it predicted the changes between one laboratory's films no better than assuming none. In–Zn and In–Ga–Zn oxides read 0.45 to 0.75, and no oxide of Hf or Zr could be checked. Other temperatures are nearly unchecked, and the cold values can be much lower still, as Si₃N₄'s was at 100 K.", "at_300_k_w_per_m_k": 0.726, "along_x_y_and_z_at_300_k_w_per_m_k": [0.724, 0.707, 0.748], "by_temperature_w_per_m_k": {"100 K": 0.353, "150 K": 0.493, "200 K": 0.596, "250 K": 0.671, "300 K": 0.726, "400 K": 0.8, "500 K": 0.843, "600 K": 0.871}}, "dielectric_response": {"method": "Perturbation theory in r²SCAN+rVV10 by our DFT code, on a shifted 2×2×2 mesh, with the ions' part from the harmonic modes at Γ. One soft mode can dominate that part in a cell.", "known_error": "These weren't themselves checked against measurements. In 356 oxide cells both constants were a median 2% above those of a method in VASP, whose static constant erred by about 25% against measured oxides. That one was 1.6 to 1.8 times too high for five of nine films with much La or Zr, and only 0.4 to 0.6 of the four highest measured constants, those of Nb₂O₅, SrTa₂O₆, LaLuO₃ and a bismuth borate.", "electronic_dielectric_constant": 2.92, "static_dielectric_constant": 9.98, "mean_born_charges_e": {"Al": 2.72, "La": 3.93, "O": -1.9, "Si": 3.15}}, "run_times": ["r²SCAN+rVV10 relaxation, perturbation theory with a field and Allen–Feldman sums in our DFT code (102 atoms): 459 s on 16 vCPUs (AMD EPYC)."]}